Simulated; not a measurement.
{"title": "The binding of Al–N pairs in Rh", "host": {"structure": "face-centred cubic", "space_group": "Fm-3m (225)", "sites_in_the_supercell": 108, "its_shortest_side_Å": 11.4}, "method": "Plane-wave PAW DFT in VASP 6.6.1, at 0 K and with no zero-point energy, in one periodic supercell of the ideal crystal. The learned potential PET-MAD proposed starts, and r²SCAN relaxed them. PBEsol and RPBE are single points on those structures, scaled to each one's own volume, and might themselves prefer others. All three share r²SCAN's corrections for a denser k-mesh and for elastic images. Relaxations were at a fixed lattice, at 420 eV on a 2×2×2 shifted mesh. The pairs' began shaken, and any symmetry that they nearly ended with was then made exact. The guests' values are from final single points at 500 eV, on a 4×4×4 shifted mesh, with Gaussian smearing of 0.2 eV extrapolated to none. The denser mesh is 6×6×6 shifted, with r²SCAN's density held, so VASP warns of its stress and forces, which aren't used. The potential relaxed 33 placings of the pair, and r²SCAN 3 of those: the nearest few, and the potential's lowest. So a lower form, or a bound one further apart, can have been missed. Sites are compared without the correction for images, with a replaced atom going to the bulk. No run with a guest had spin.", "definitions": "A binding energy is the total energy of the two lone guests' cells, less that of the pair's cell and the perfect one, so it's positive where they attract. It's corrected for each cell's elastic energy with its periodic images, by point dipoles in an anisotropic continuum, from r²SCAN's stresses and stiffness in all three methods. Each guest is on the site that r²SCAN found lowest for it alone, of those listed as tried, and may shift in a pair. Only the lowest place of each sort is given, and another, such as a second kind of void, can lie within 0.03 eV. The host lacks only the atoms that the guests replace. No further vacancy, antisite or third guest takes part, and nothing precipitates, though any of those may lie far lower. Spins are collinear, with no spin–orbit coupling. A relaxation volume is that by which the free crystal would swell, and a moment is that in the atom's own sphere. A guest's neighbours are the host's atoms up to 0.35 Å beyond its nearest. A lone guest's offset of under 0.1 Å from its site may only be left from a shaken start.", "lab_check": "Pairs of a substitutional and an interstitial guest missed our mark against measurements. For O with Ti, V and Ta in Nb, r²SCAN binds too weakly by 0.19, 0.14 and 0.24 eV (27, 25 and 80%), so its mean error is 37% of their mean binding, where the mark was 30%. The signs and the order are right. Those measurements (Lauf and Altstetter, Acta Metall. 27, 1979) rest on a model of trapping in alloys of a few per cent. No other host, and no interstitial but O, was checked.", "known_errors": "The cell's size is probably the largest error. Going from 108 to 256 atoms moved r²SCAN's binding energy of the closest pair by 0.004 eV (2%) for Al–Al in Cu and 0.005 (10%) for Cu–Cu in Al, but by 0.08 (48%) for Ti–O in Al, whose greatest fell by 0.06 (60%). So one of under about 0.1 eV may be the cell's, even where the methods agree. Relaxing at the coarser settings can leave 0.02 eV, which is 20% of a weak binding of 0.1 eV. In five cases, denser meshes moved r²SCAN's by up to 0.024 eV (at most 14% of a case's largest), and the other two methods', with the shared correction, by up to 0.04 (at most 42%). In two, a higher cutoff with harder datasets moved them by up to 0.008 eV (5%). Those tests moved a lone guest's relaxation volume by up to 1.3 Å³ (20%). A harder search with the same potential, from another seed, found no lower pair in 6 of 6 cases. All these tests were in Al or Cu, but for one of the self-consistent mesh in Mo. Halving the smearing moves a binding energy by 0.005 eV on average (5% of a weak one), and by up to 0.025. No second code has repeated these values.", "host's_volume_per_atom_Å³": {"r²SCAN": 13.77, "PBEsol": 13.5, "RPBE": 14.31}, "lone_guests_in_r²SCAN": {"Al": {"site": "in place of Rh", "neighbours_Å": "12 Rh at 2.68", "off_its_site_Å": 0.0, "Bader_charge": 2.07, "relaxation_volume_Å³": -0.2, "principal_elastic_dipoles_eV": [-0.4, -0.4, -0.4]}, "N": {"site": "between the sites", "other_sites_tried_eV_above_it": {"off-centre in a vacancy of Rh": 0.92}, "neighbours_Å": "6 Rh at 2.01", "Bader_charge": -0.88, "relaxation_volume_Å³": 8.7, "principal_elastic_dipoles_eV": [15.2, 15.2, 15.2]}}, "pairs": [{"distance_Å": 2.08, "binding_energy_eV": {"r²SCAN": -0.122, "PBEsol": -0.106, "RPBE": -0.121}, "of_which_the_corrections_eV": {"for_images": -0.004, "to_the_densest_mesh": 0.02}, "r²SCAN": {"shared_neighbours": 4, "change_in_relaxation_volume_Å³": -0.6, "host's_largest_move_Å": 0.1, "Al": {"neighbours_Å": "4 Rh at 2.59, 4 Rh at 2.70, 4 Rh at 2.87", "off_its_site_Å": 0.16, "Bader_charge": 2.11}, "N": {"neighbours_Å": "1 Rh at 1.97, 4 Rh at 2.00", "Bader_charge": -1.12}}}, {"distance_Å": 3.38, "binding_energy_eV": {"r²SCAN": 0.117, "PBEsol": 0.134, "RPBE": 0.121}, "of_which_the_corrections_eV": {"for_images": -0.001, "to_the_densest_mesh": 0.017}, "r²SCAN": {"shared_neighbours": 3, "change_in_relaxation_volume_Å³": -0.1, "host's_largest_move_Å": 0.11, "Al": {"neighbours_Å": "3 Rh at 2.64, 6 Rh at 2.69, 3 Rh at 2.71", "off_its_site_Å": 0.06, "Bader_charge": 2.06}, "N": {"neighbours_Å": "3 Rh at 1.99, 3 Rh at 2.01", "Bader_charge": -0.88}}}, {"distance_Å": 4.27, "binding_energy_eV": {"r²SCAN": 0.069, "PBEsol": 0.057, "RPBE": 0.055}, "of_which_the_corrections_eV": {"for_images": -0.002, "to_the_densest_mesh": 0.011}, "r²SCAN": {"shared_neighbours": 1, "change_in_relaxation_volume_Å³": -0.2, "host's_largest_move_Å": 0.12, "Al": {"neighbours_Å": "1 Rh at 2.62, 1 Rh at 2.66, 2 Rh at 2.67, 4 Rh at 2.68, 2 Rh at 2.69, 2 Rh at 2.70", "off_its_site_Å": 0.02, "Bader_charge": 2.08}, "N": {"neighbours_Å": "2 Rh at 2.00, 3 Rh at 2.01, 1 Rh at 2.02", "Bader_charge": -0.88}}}], "greatest_binding_energy_of_these_eV": {"r²SCAN": 0.117, "PBEsol": 0.134, "RPBE": 0.121}, "the_methods'_agreement": {"the_closest_form": "repels in r²SCAN, PBEsol and RPBE", "each_method's_lowest_form": "attracts in r²SCAN, PBEsol and RPBE", "methods_that_prefer_another_form_than_r²SCAN's_by_over_0.02_eV": "none"}, "pairing_constant": {"about": "The number of pairs over the product of the lone guests' numbers, all three counted per host atom, in a dilute solution at equilibrium. It's summed over the listed forms that bind, each by its number of orientations, and has no vibrational or magnetic entropy, so it's good only to an order of magnitude at best. It's less sure where a lone guest rattles on its site, as F does in Cu, whose 24 orientations could as well count as one. The guests may not move fast enough to reach it.", "log10_at_100_°C": {"r²SCAN": 2.7, "PBEsol": 2.8, "RPBE": 2.7}, "log10_at_400_°C": {"r²SCAN": 2.1, "PBEsol": 2.2, "RPBE": 2.1}}, "atoms_near_r²SCAN's_lowest_pair_Å": "Al 0.00 0.00 0.00; N -1.95 -1.95 1.95; Rh -1.93 -3.95 1.93; Rh -3.95 -1.93 1.93; Rh -1.93 -1.93 3.95; Rh -1.91 0.06 1.91; Rh -1.91 -1.91 -0.06; Rh 0.06 -1.91 1.91; Rh 1.87 1.87 0.03; Rh -0.03 1.87 -1.87; Rh 1.87 -0.03 -1.87; Rh -1.93 1.88 0.02; Rh -0.02 1.88 1.93; Rh 1.88 -0.02 1.93; Rh -1.93 -0.02 -1.88; Rh 1.88 -1.93 0.02; Rh -0.02 -1.93 -1.88; Rh -3.87 -3.87 3.87; Rh -3.88 0.00 3.88; Rh -3.88 -3.88 0.00; Rh 0.00 -3.88 3.88; Rh -3.87 0.00 0.00; Rh 0.00 0.00 3.87; Rh 0.00 -3.87 0.00", "run_times": ["a reference's energy against its size, by r²SCAN in VASP (1 atoms): 79 s on 32 vCPUs (AMD EPYC).", "a reference's energy against its size, by PBEsol in VASP (1 atoms): 105 s on 32 vCPUs (AMD EPYC).", "a reference's energy against its size, by RPBE in VASP (1 atoms): 43 s on 32 vCPUs (AMD EPYC).", "a relaxation by r²SCAN at the quick settings, in VASP, 10 runs (108 to 109 atoms): 1,433 to 2,679 s each on 32 vCPUs (AMD EPYC, Intel Xeon).", "the strained host, for its stiffness, by r²SCAN in VASP, 6 runs (1 atoms): 308 to 544 s each on 32 vCPUs (AMD EPYC, Intel Xeon).", "tests of the perfect cell for a distortion and a moment, by r²SCAN in VASP (108 atoms): 8,045 s on 32 vCPUs (AMD EPYC).", "a single point by r²SCAN at the final settings, and on a denser mesh with its density held, in VASP, 7 runs (108 to 109 atoms): 3,075 to 13,446 s each on 32 vCPUs (AMD EPYC, Intel Xeon).", "a search with the learned potential PET-MAD, 6 runs: 59 to 130 s each on 8 vCPUs (AMD EPYC).", "a single point by PBEsol at the final settings, in VASP, 6 runs (108 to 109 atoms): 433 to 2,723 s each on 32 vCPUs (AMD EPYC, Intel Xeon).", "a single point by RPBE at the final settings, in VASP, 6 runs (108 to 109 atoms): 757 to 3,945 s each on 32 vCPUs (AMD EPYC, Intel Xeon)."]}